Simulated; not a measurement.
{"formula": "UFe2B6", "space_group": "Immm", "property": "altermagnetism and spin splitting", "method": {"name": "r²SCAN", "program": "dft", "known_error": "Its classing of a given order agreed with a second analysis for all 137 antiferromagnets in our tests, so it is as sure as the calculated order and structure."}, "notes": ["The values leave out spin–orbit coupling.", "The remaining notes are on the crystal's structure and ground state.", "A partly filled 5f shell has several states in r²SCAN, and a calculation can end in one that is up to 0.1 eV per atom above the lowest, with another gap and another ranking of the magnetic orders. In our tests, r²SCAN's volumes for metals with moments on uranium ran from 4% too small to 7% too large.", "The moments on uranium are the spins alone, without the orbital moment, which opposes the spin and is usually as large or larger. The real moments on uranium, and their order, may be quite different, and in many such metals they vanish.", "DFT can miss strong correlation in the 5f bands of uranium, so the real states at the Fermi level may be quite different.", "r²SCAN can give a metal moments that are too large, or that the real one lacks, and can choose the wrong order."], "caution": "The crystal's structure or ground state is in some doubt; see the notes after the results.", "values": {"is_altermagnet": false, "largest_spin_moment_within_a_sphere_μB": 1.81}, "structure": {"cell": {"a": 3.07, "b": 6.266, "c": 8.272}, "sites": [["U", "2a", 0, 0, 0], ["Fe", "4j", 0.5, 0, 0.3453], ["B", "4h", 0, 0.1442, 0.5], ["B", "8l", 0, 0.2413, 0.3057]], "relaxed_in": "r²SCAN", "starting_structure": "a calculated one from the Materials Project"}, "ground_state": {"method": "r²SCAN", "program": "dft", "energy_above_hull_meV_per_atom": 0, "magnetic_order": "antiferromagnetic", "kind_of_order_is_decided_in_this_method": false}, "notes_on_the_results": {"notes": ["In the calculated order, spins are parallel out to 3.24 Å, and opposed in all of the Fe–U pairs at 3.38 Å and in all of the Fe–Fe pairs at 3.83 Å. The real crystal's pattern can be another.", "It isn't an altermagnet, since a translation takes one spin's atoms to the other's, which makes the two spins' bands the same at every k-point. None of the orders that were searched is one.", "The remaining notes are on the crystal's structure and ground state.", "The magnetic order is undecided, since the lowest states are too close to rank with confidence."]}}